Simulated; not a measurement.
{"formula": "HgZn2S3", "space_group": "Fdd2", "property": "surface energy and band edges", "of": {"face": "(1 0 0)", "termination": "S, with HgZn2S at 0.13 Å beneath it as cut"}, "method": {"name": "r²SCAN on a slab, with HSE06 for the band edges that are marked so", "program": "dft", "known_error": "In our tests on ten faces, ionisation energies were on average 0.4 eV off in HSE06 and 0.8 in r²SCAN, and up to 1.1 and 1.7 too low (MgO), and seven faces' affinities 0.3 and 0.4 eV off on average, and up to 0.9 and 1.2; the surface energy is untested."}, "notes": ["The cut breaks 6.1 Zn–S (2.32 to 2.36 Å) and 3.1 Hg–S (2.55 Å) bonds per nm², for the two new faces together.", "The slab is bare and stoichiometric. A learned potential (PET-OMat) chose its cut and starting positions, from which r²SCAN relaxed it, with its middle held. A reconstruction may have been missed.", "The values leave out spin–orbit coupling.", "The remaining notes are on the crystal's structure and ground state.", "The gap in r²SCAN is typically 20 to 30% too narrow, by our tests."], "structure": {"cell": {"a": 7.88, "b": 23.652, "c": 11.056}, "sites": [["Hg", "16b", 0.0033, 0.1707, 0], ["Zn", "8a", 0, 0, 0.4993], ["Zn", "8a", 0, 0, 0.9994], ["Zn", "16b", 0.0003, 0.165, 0.4996], ["S", "16b", 0.0012, 0.2584, 0.1338], ["S", "16b", 0.0161, 0.4207, 0.6224], ["S", "16b", 0.0174, 0.0824, 0.617]], "relaxed_in": "r²SCAN", "starting_structure": "a calculated one from the Alexandria database", "slab": {"atoms": 120, "thickness_A": 19.7, "surface_cell": {"a": 11.06, "b": 13.05, "gamma": 115.1}}}, "values": {"surface_energy_J_per_m2": 0.42, "ionisation_energy_eV": 6.09, "electron_affinity_eV": 4.64, "ionisation_energy_hse06_eV": 6.49, "electron_affinity_hse06_eV": 4.39, "gap_at_face_eV": 1.46, "tensile_surface_stress_averaged_over_directions_N_per_m": 0.2, "outer_atoms_move_out_from_slab_middle_A": {"S": {"least": 0.12, "greatest": 0.26}}}, "ground_state": {"method": "r²SCAN", "program": "dft", "energy_above_hull_meV_per_atom": 21, "magnetic_order": "none"}, "run_times": {"this_property": ["The learned potential PET-OMat, first guess at the structure, which DFT may not use (24 atoms): 9 s on 4 vCPUs (Intel Xeon).", "The learned potential PET-OMat, screening and relaxations of candidate slabs, 4 runs: from 13 s (at most 128 atoms) to 7.3 min (at most 128 atoms, 14 faces) on 16 vCPUs (AMD EPYC), summing to 11 min.", "r²SCAN relaxation in a fixed cell (24 atoms, 9 k-points, cell with vacuum, 4 steps): 68 s on 4 vCPUs (Intel Xeon 6975P-C).", "r²SCAN single point, 4 runs (24 atoms): from 19 s (4 k-points, cell with vacuum) to 32 s (9 k-points, cell with vacuum) on 4 vCPUs (AMD EPYC), summing to 1.7 min.", "r²SCAN single point, 9 runs: from 20 s (72 atoms, 2 k-points, cell with vacuum) to 4.2 min (216 atoms, 4 k-points, cell with vacuum) on 16 vCPUs (AMD EPYC), summing to 14 min.", "r²SCAN relaxation in a fixed cell, 5 runs (cell with vacuum): from 42 s (48 atoms, 9 k-points, 5 steps) to 2.1 min (120 atoms, 4 k-points, 6 steps) on 16 vCPUs (AMD EPYC), summing to 7.3 min.", "r²SCAN single point with band energies, 3 runs (cell with vacuum): from 54 s (48 atoms, 9 k-points, bands at 20 k-points) to 17 min (216 atoms, 4 k-points, bands at 14 k-points) on 16 vCPUs (AMD EPYC), summing to 22 min.", "r²SCAN single point with band energies, 2 runs (24 atoms, bands at 1 k-point): 19 s (15 k-points) and 22 s (32 k-points) on 4 vCPUs (AMD EPYC).", "HSE06 single point (24 atoms, 32 k-points): 36 s on 32 vCPUs (AMD EPYC).", "HSE06 single point, 3 runs (cell with vacuum): from 20 s (24 atoms, 4 k-points) to 3.8 min (144 atoms, 1 k-point) on 16 vCPUs (AMD EPYC), summing to 6.0 min.", "Together these used 17 vCPU-hours.", "These runs were for 3 cuts of its faces together."]}}